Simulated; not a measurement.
{"formula": "Eu2W3O12", "space_group": "C2/c", "property": "the electronic and static permittivities, Born charges and optical vibrations at Γ", "method": {"name": "the dielectric response, starting from the crystal as relaxed in PBE0", "program": "our DFT code", "run_in": "PBE0", "as_run": ["Our DFT code calculated the response to a field and the vibrations at Γ by perturbation theory in PBE0, for the relaxed crystal, in its magnetic order. The force constants come from a coarser k-mesh than usual, on which soft polar vibrations come out too soft."], "by_quantity": ["birefringence: PBE0, of the electrons alone, at long wavelengths; in size", "refractive index: PBE0, of the electrons alone, at long wavelengths"], "in_general": "Perturbation theory gives the electronic permittivity and, except in most magnets, the Born charges. Where it can't take the ground state's functional, another stands in. Harmonic vibrations give the ions' part. Against measurements, r²SCAN's electronic permittivity was typically 5% off (HSE06's 2%), at worst 31% high or 66% low, and the top frequency 3%. Across 120 crystals, r²SCAN's static permittivity was typically 4% off below 20, and 21% above. Our DFT code gives the electrons' response and force constants. A repeat uses VASP. Our own scripts take slopes where runs give only forces or Berry phases, impose symmetry and sum rules, find the modes, and apply Gonze and Lee's formulas."}, "notes": ["Our DFT code calculated the response to a field and the vibrations at Γ by perturbation theory in PBE0, for the relaxed crystal, in its magnetic order. The force constants come from a coarser k-mesh than usual, on which soft polar vibrations come out too soft."], "values": {"electronic_permittivity": 3.69, "static_permittivity": 11.0, "refractive_index": 1.921, "birefringence": 0.043, "lowest_optical_vibration_at_Γ_in_cm⁻¹": 42, "highest_vibration_at_Γ_without_the_longitudinal_shift_in_cm⁻¹": 982, "highest_vibration_at_Γ_with_the_longitudinal_shift_in_cm⁻¹": 1000}, "structure": {"cell": {"a": 7.714, "b": 11.497, "c": 11.471, "beta": 109.51}, "sites": [["Eu", "8f", 0.1639, 0.1226, 0.0927], ["W", "4e", 0, 0.8676, 0.25], ["W", "8f", 0.1446, 0.3941, 0.5505], ["O", "8f", 0.0545, 0.2842, 0.4434], ["O", "8f", 0.0617, 0.4629, 0.9253], ["O", "8f", 0.1273, 0.21, 0.8889], ["O", "8f", 0.1376, 0.0486, 0.4589], ["O", "8f", 0.1632, 0.0437, 0.7184], ["O", "8f", 0.2229, 0.3249, 0.6972]], "relaxed_in": "PBE0", "starting_structure": "a measured one from the Crystallography Open Database"}, "notes_on_the_results": {"notes": ["Electronic permittivity ε∞, with the ions held: 3.68 along b, and from 3.61 to 3.78 in the plane of a and c, with a mean of 3.69. Well below the gap and above the vibrations, the mean gives a refractive index of 1.921, and the birefringence is 0.043.", "Born charges in e, as means over directions, with their range over an element's sites: Eu +4.59, W +4.77 to +5.23, O −2.33 to −1.74.", "Static permittivity, with the ions free and the cell held: 9.91 along b, and from 11.0 to 12.1 in the plane of a and c, with a mean of 11.0. Of the 7.33 that the ions add to the mean, 1.36 comes from the vibration at 154 cm⁻¹ (kinetic energy 51% Eu, 25% O and 24% W) and 1.31 from that at 147 cm⁻¹ (63% Eu, 23% W and 14% O). The lowest vibration that adds 0.1 or more is at 83 cm⁻¹ (73% W, 16% O and 11% Eu), and adds 0.11. The polar vibrations' mean frequency, weighted by what each adds and taken over inverse squares, is 177 cm⁻¹.", "Optical vibrations at Γ, without the longitudinal shift, run from 42 to 982 cm⁻¹, and number 99. The lowest one's kinetic energy is 51% W, 31% Eu and 18% O, and the highest one's 99% O. With the field that a long polar wave brings, the highest frequency in any direction is 1000 cm⁻¹."]}, "run_times": {"this_calculation": ["Our DFT code, PBE0 DFPT Γ-point phonons with their ground state (34 atoms, 12 k-points, spin-polarised): 5.1 h on 32 vCPUs (AMD EPYC).", "Our DFT code, PBE0 single point (34 atoms, 18 k-points, spin-polarised): 31 min on 16 vCPUs (AMD EPYC).", "Our DFT code, PBE0 DFPT permittivity and Born charges with their ground state (34 atoms, 18 k-points, spin-polarised): 71 min on 32 vCPUs (AMD EPYC).", "Together these used 209 vCPU-hours."]}}